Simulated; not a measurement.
{"formula": "Ba2PuO2(PO4)2", "space_group": "C2/m", "property": "effective masses", "method": {"name": "r²SCAN without spin–orbit coupling or phonons, as the bare bands' conductivity masses, averaged over each edge's carriers at 300 K", "program": "The DFT code and BoltzTraP2 26.3.1"}, "notes": ["A carrier's mass is the harmonic mean over directions.", "The distance to the next band is the least at one k-point, among the states within 0.1 eV of the edge.", "A density-of-states mass is that of one band with both spins which would hold as many carriers.", "The moments are held in their order, which a real crystal may have lost at 300 K. Another order, even of nearly the same energy, can halve or double a heavy mass.", "Values are capped at 50 mₑ. A heavier mass is only rough, and the interpolation's noise can make it far too light.", "In reality an actinide's 5f bands are much changed by spin–orbit coupling and by correlation, which are left out, so the figures for any edge that is made of them are only a rough guide.", "Coordinates of k are in the reciprocal axes of the conventional cell.", "The remaining notes are on the crystal's structure and ground state.", "A partly filled 5f shell has several states in r²SCAN, and a calculation can end in one that is up to 0.1 eV per atom above the lowest, with another gap and another ranking of the magnetic orders.", "r²SCAN puts the filled 5f levels of plutonium too high and the empty ones too low, so the real gap may be much wider than r²SCAN's, as it was by 1.5 to 2 eV in our tests of three dioxides.", "With spin–orbit coupling a gap in r²SCAN is usually too narrow, so it needn't be nearer the real one than the gap without.", "r²SCAN can choose the wrong magnetic order, or give one to a crystal that really has none."], "caution": "Some of these results are doubtful; see the notes after them.", "values": {"electron_mass_mₑ": 8.1, "electron_masses_by_direction_mₑ": {"along b": 2.7, "at 6° from c": "over 50", "at 6° from the normal to the bc plane": "over 50"}, "electron_density_of_states_mass_mₑ": 10, "effective_density_of_conduction_states_at_300_K_per_cm3": 8.4e+20, "conduction_bottom_at": "zone-boundary point k = (0.5, 0.5, −0.5)", "distance_to_the_next_conduction_band_of_its_spin_eV": 0.06, "distance_to_the_conduction_bottom_of_the_other_spin_eV": 0.32, "hole_mass_mₑ": 8.1, "hole_masses_by_direction_mₑ": {"along b": 4.2, "at 25° from [101]": 8.7, "at 7° from [10−1]": "over 50"}, "hole_density_of_states_mass_mₑ": 6.4, "effective_density_of_valence_states_at_300_K_per_cm3": 4e+20, "valence_top_at": "Γ", "distance_to_the_next_valence_band_of_its_spin_eV": 0.12, "distance_to_the_valence_top_of_the_other_spin_eV": 0.18}, "structure": {"cell": {"a": 12.49, "b": 5.507, "c": 6.967, "beta": 102.84}, "sites": [["Ba", "4i", 0.3357, 0, 0.2929], ["Pu", "2a", 0, 0, 0], ["P", "4i", 0.352, 0, 0.7786], ["O", "4i", 0.0197, 0, 0.759], ["O", "4i", 0.2417, 0, 0.6318], ["O", "4i", 0.4479, 0, 0.6776], ["O", "8j", 0.1412, 0.2753, 0.0813]], "relaxed_in": "r²SCAN", "starting_structure": "a guess, made by putting other elements into another crystal's structure, and relaxing or resizing it with learned potentials"}, "ground_state": {"method": "r²SCAN", "program": "dft", "energy_above_hull_meV_per_atom": 0, "magnetic_order": "ferromagnetic", "kind_of_order_is_decided_in_this_method": false}, "notes_on_the_results": {"notes": ["Electrons, whose edge lies at the zone-boundary point k = (0.5, 0.5, −0.5): 2.71 mₑ along b, 2100 at 6° from c and 4800 at 6° from the normal to the bc plane, with a harmonic mean of 8.13. Their density-of-states mass, that of one band with both spins which would hold as many carriers as all their valleys do, is 10.4 mₑ. At the edge's own wavevector, the next band of its spin lies 0.20 eV higher. Among the states within 0.1 eV of the edge, that vertical distance falls to about 0.06 eV. The other spin's edge lies about 0.32 eV higher.", "Holes, whose edge lies at Γ: 4.17 mₑ along b, 8.67 at 25° from [101] and 73 at 7° from [10−1], with a harmonic mean of 8.13. Their density-of-states mass, that of one band with both spins which would hold as many carriers as all their valleys do, is 6.35 mₑ. At the edge's own wavevector, the next band of its spin lies 0.27 eV lower. Among the states within 0.1 eV of the edge, that vertical distance falls to about 0.12 eV. The other spin's edge lies about 0.18 eV lower.", "The gap of these bands, 1.64 eV, is well under HSE06's, 3.09, so their edges may be other states than the real ones, or have other shapes.", "The remaining notes are on the crystal's structure and ground state.", "The ground state's moments on plutonium are the spins alone, without the orbital moments that spin–orbit coupling brings. The real moments on plutonium, and their order, may be quite different, or they may vanish.", "The magnetic order is undecided, since the lowest states are too close to rank with confidence."], "on_the_method": {"known_error": "We have no test on magnets or on bands as narrow as its electrons' and holes', whose masses depend strongly on the functional, and whose real carriers often hop as small polarons."}}, "run_times": {"this_property": ["r²SCAN single point with band energies, 5 runs (15 atoms, 240 k-points, spin-polarised): from 30 s (bands at 2 k-points) to 2.0 min (bands at 304 k-points) on 16 vCPUs, summing to 5.0 min.", "BoltzTraP2, band interpolation and Boltzmann transport (15 atoms, 12 bands, 336 irreducible k-points): 6 s on 4 vCPUs (AMD EPYC).", "Together these used 80 vCPU-minutes."]}}